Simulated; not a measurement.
{"formula": "Sm2Ti2O5S2", "space_group": "I4/mmm", "property": "point defect", "of": {"defect": "Ti on Sm's site"}, "method": {"name": "HSE06 supercell at one k-point, with the atoms held where r²SCAN left them after a search in PBEsol, and corrected for its size", "program": "VASP 6.6.1, with our DFT code for the band gap and the permittivities, and pydefect 0.10.1 for the correction"}, "notes": ["Charges from +1 to −1 were calculated, in a supercell of 99 atoms whose images lie 11.4 Å apart. There, at one mean-value k-point, away from Γ, VASP relaxed ten defect structures with PBEsol, and then, with r²SCAN, the best at each charge that the defect held. A relaxation stops, often at its first step in the second functional, once it is predicted to gain under 4 meV more in the first or 8 meV in the second, and that gain is counted. One that runs out of steps may have up to 50 meV left. The size correction (after Kumagai and Oba) uses a static permittivity of 24 to 59 by axis.", "Only the nearest neighbours are listed, so longer bonds may be left out.", "The remaining notes are on the crystal's structure and ground state.", "Sm is calculated as trivalent, with its 4f electrons held in the core, so their moment and levels are left out. Its PAW file is pslibrary's, regenerated with an added f projector that was set by agreement with VASP.", "Sm's empty 4f level may really lie below the conduction band, and narrow the gap.", "The gap in r²SCAN is typically 20 to 30% too narrow, by our tests."], "caution": "Some of these results are doubtful; see the notes after them.", "structure": {"cell": {"a": 3.816, "c": 23.136}, "sites": [["Sm", "4e", 0, 0, 0.3344], ["Ti", "4e", 0, 0, 0.0776], ["O", "2a", 0, 0, 0], ["O", "8g", 0, 0.5, 0.0972], ["S", "4e", 0, 0, 0.2038]], "relaxed_in": "r²SCAN", "starting_structure": "a measured one from the Crystallography Open Database"}, "values": {"host_band_gap_eV": 1.98, "stable_charges": [1, 0], "further_charges_may_be_stable": true, "transition_levels": [{"charges": "+1/0", "above_valence_band_eV": 1.04, "below_conduction_band_eV": 0.93}]}, "ground_state": {"method": "r²SCAN", "program": "our DFT code", "energy_above_hull_meV_per_atom": 0, "magnetic_order_without_4f_moments": "none"}, "notes_on_the_results": {"notes": ["VASP then ran HSE06 on three of the defect's structures and on the perfect cell, with the atoms held. Those are the states that were stable in r²SCAN or might become so, with any other spin that lay lowest in PBEsol but that neither of the two could hold, and the hybrid hasn't tested any other charge. The valence-band top is the perfect cell's highest level, moved by r²SCAN's step from its k-point to the true top, and the gap of 2.0 eV is HSE06's by our DFT code. The 4f electrons of Sm are held in the core, so any band edge, level or trapping that they would bring is left out.", "As the Fermi level rises through the gap, the defect's charge goes from +1 to 0. (+1/0) lies 1.04 eV above the valence-band top and 0.93 eV below the conduction-band bottom. No negative state was found to be stable in the gap (but no starting structure put a second electron into the first one's distortion).", "Counting from the valence-band top, the study from r²SCAN's energies, in the same gap, has (+1/0) at 1.56 eV. That study's energy at a charge of 0 isn't plain r²SCAN's, whose self-interaction tends to spread a carrier. The trapped electron's energy is taken from its orbital, as calculated in the same structure without that carrier.", "At a charge of +1, it has 4 O at 2.03 Å and 4 S at 2.87 Å, where Sm had 4 O at 2.48 Å and 5 S at 2.84 to 3.02 Å (of which 1 S is now 3.75 Å away), and lies 0.6 Å off the site. At a charge of 0, with one unpaired electron and 93% of the atoms' spin on one Ti, it has 4 O at 2.14 Å and 4 S at 2.83 Å, where Sm had 4 O at 2.48 Å and 5 S at 2.84 to 3.02 Å (of which 1 S is now 3.65 Å away), and lies 0.5 Å off the site.", "With self-interaction taken out, the study in r²SCAN traps an electron 0.42 eV from the conduction-band bottom, at a charge of 0. Methods can differ by half an eV or more on such a carrier, even on one structure.", "Where Ti has a partly filled d or f shell, its levels are less sure, since its structures and spins come from semilocal functionals, and a hybrid too can misplace such a shell. At a charge of −1 the extra electrons spread widely from each of the search's usual starting structures that settled in PBEsol, whose conduction band lies too low. So four distorted starting structures were relaxed again at a k-point where that band lies 0.45 eV higher. None gave a settled structure with those electrons localised in the gap. A DX centre isn't ruled out."], "on_the_method": {"known_error": "This sort of defect wasn't checked systematically, but donors' levels deeper than 0.1 eV were 0.3 eV from measured ones on average, and anion vacancies' 0.5 eV."}}, "run_times": {"this_property": ["Our DFT code, r²SCAN single point (11 atoms, 49 k-points): 6 s on 4 vCPUs (AMD EPYC).", "Our DFT code, HSE06 single point with band energies (11 atoms, 147 k-points, bands at 1 k-point): 1.9 min on 16 vCPUs (AMD EPYC).", "Our DFT code, r²SCAN single point with band energies (11 atoms, 144 k-points, bands at 4 k-points): 11 s on 4 vCPUs (AMD EPYC).", "Our DFT code, r²SCAN DFPT Γ-point phonons, permittivity and Born charges with their ground state (11 atoms, 128 k-points, 512-point k-mesh for the field's response in a reduced basis, 1,536-point k-mesh for the sum of the electric susceptibility): 7.8 min on 16 vCPUs (AMD EPYC).", "pydefect, finite-size charge corrections, 17 runs: 2 to 4 s each on 4 vCPUs, summing to 39 s.", "Its runs, timed or not, include those on the perfect crystal, and the semilocal search for the defect's structures."]}}